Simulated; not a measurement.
{"formula": "Y2Pd4Ga5", "space_group": "Fmmm", "property": "Bader charges", "method": {"name": "r²SCAN, with Bader's analysis of the density", "program": "our DFT code", "known_error": "In our tests on over 100 crystals, our DFT code's and VASP's mean charges of an element differed by 0.01 e in the median, and by about 0.3 e at most, in perchlorates, where our DFT code's match a calculation with all the electrons."}, "notes": ["Sites are numbered by element in the order of the structure's list, and are given only where an element's atoms differ by 0.05 e or more.", "A Bader charge is not an oxidation state: in a salt it's usually smaller, and in an alloy it also counts how the atoms share the space.", "Our own script averages the atoms' charges, and gives any maximum of the density on a bond between two like atoms of a non-metal or metalloid to those atoms.", "Electrons between the atoms, as in an electride, count as an atom's unless the density has a maximum there."], "values": {"mean_charges_e": {"Y": 1.76, "Pd": -0.92, "Ga": 0.03}, "charges_of_unlike_sites_e": {"Ga1": -0.04, "Ga2": -0.06, "Ga3": 0.15}, "mean_basin_volumes_Å3": {"Y": 16.1, "Pd": 20.7, "Ga": 16.7}}, "structure": {"cell": {"a": 5.342, "b": 9.071, "c": 16.409}, "sites": [["Y", "8i", 0, 0, 0.3749], ["Pd", "16m", 0, 0.1612, 0.1304], ["Ga", "4a", 0, 0, 0], ["Ga", "8e", 0.25, 0.25, 0], ["Ga", "8f", 0.25, 0.25, 0.25]], "relaxed_in": "r²SCAN", "starting_structure": "a calculated one from the Alexandria database"}, "ground_state": {"method": "r²SCAN", "program": "our DFT code", "energy_above_hull_meV_per_atom": 34, "magnetic_order": "none"}, "run_times": {"this_property": ["Our DFT code, r²SCAN single point with Bader charges (11 atoms, 448 k-points): 41 s on 4 vCPUs (AMD EPYC)."]}}